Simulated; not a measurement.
{"formula": "Sr2YbCu2O4Cl2", "space_group": "I4/mmm", "property": "magnetic ground state among collinear orders", "method": {"name": "r²SCAN", "program": "dft", "known_error": "On compounds of Ce, Yb and the actinides in our tests, it told rightly whether a magnet has a net moment or is an antiferromagnet in 29 of 41, and gave moments to 30 of 43 that have no magnetic order. Its competing phases and elements may have used any of our builds. Put on one zero, their energies agreed within 0.13 meV per atom in nine of ten, but about one magnetic run in fifty ended in another state."}, "notes": ["The moments are spins alone, and a site's is that within a sphere whose radius is about 0.4 of its atom's shortest bond.", "The values with spin–orbit coupling rest on a further run, with no atom moved and the spins started along c. All the others leave it out.", "r²SCAN binds trivalent Yb too weakly, by about 0.6 eV for each Yb atom beyond its usual error, and divalent YbCl₂ by 0.4, in our tests against measurement. It also puts Yb's filled 4f levels too high, which narrows the gap of a compound of divalent Yb or closes it. r²SCAN binds monovalent Cu in oxides too weakly against divalent Cu and the metal, by about 0.1 eV for each Cu atom in our test against measurement. So it makes Cu₂O unstable against CuO and Cu, though the real one is stable.", "r²SCAN can give a metal moments that are too large, or that the real one lacks, and can choose the wrong order."], "caution": "Some of these results are doubtful; see the notes after them.", "structure": {"cell": {"a": 3.927, "c": 22.001}, "sites": [["Sr", "4e", 0, 0, 0.147], ["Yb", "2a", 0, 0, 0], ["Cu", "4e", 0, 0, 0.4359], ["O", "8g", 0, 0.5, 0.0674], ["Cl", "4e", 0, 0, 0.2989]], "relaxed_in": "r²SCAN", "starting_structure": "a calculated one from the Open Quantum Materials Database"}, "values": {"magnetic_order": "antiferromagnetic", "kind_of_order_is_decided_in_this_method": false, "net_moment_μB_per_formula_unit": 0.0, "site_moments_μB": {"Yb": [0.6, -0.6], "Cu": [0.17, -0.17]}, "with_spin_orbit": {"sizes_of_spin_moments_μB": {"Yb": 0.53}, "net_spin_moment_μB_per_formula_unit": 0.08}, "without_it_on_the_same_k_points": {"sizes_of_spin_moments_μB": {"Yb": 0.61}, "net_spin_moment_μB_per_formula_unit": 0.0}, "list_of_orders": [{"order": "the ground state's order (spins opposed in all of the Cu–Cu pairs at 2.82 Å, all at 3.93 Å and all of the Yb–Yb pairs at 3.93 Å)", "energy_meV_per_magnetic_atom": -3.2}, {"order": "spins opposed in none of the Cu–Cu pairs at 2.82 Å, all at 3.93 Å and all of the Yb–Yb pairs at 3.93 Å", "energy_meV_per_magnetic_atom": -3.2}, {"order": "parallel spins (no moment on Cu)", "energy_meV_per_magnetic_atom": 0}]}, "ground_state": {"method": "r²SCAN", "program": "dft", "energy_above_hull_meV_per_atom": 59}, "notes_on_the_results": {"notes": ["By their coarse meshes of k-points, the list's energies can be several meV off.", "The magnetic order is undecided, since the lowest states are too close to rank with confidence. One of them has a net moment of 0.7 μB per formula unit, and the values are for another. Spins are opposed in all of the Yb–Yb pairs at 3.93 Å and in none at 5.55 Å. The spins form alternating (110) layers, 2.8 Å apart. The pairs of Cu spins that O bridges at over 140° are Cu–O–Cu at 3.93 Å (176°), all opposed.", "This is the lowest state found from 14 collinear starts. The list's distances and energies, per Yb, are from rougher runs with fewer k-points, on the structure relaxed from parallel spins. With the full k-points, and relaxed only where that promised a gain, this state lies 1.2 meV per Yb below parallel spins. Relaxing this order promised next to no gain, so its structure is the one to which the parallel start relaxed. The list leaves out further states, from 0.0 up.", "With an open 4f shell on Yb, the crystal may really have a gap: in our tests r²SCAN left none in NaYbS₂, to which HSE06 gave 2.2 eV."]}}